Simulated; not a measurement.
{"series": "β-Hydride elimination from OMe in MCl2(OMe), in the gas", "what_changes": "the central atom, M", "about": "These values are gathered from the members' own records, and the series may have further members that aren't given here. A pair of members is compared in the methods that have both. The methods disagree on it if two put it in opposite orders, each by more than any stated margin, and it's otherwise too close to tell if one is within that margin. Signs are counted likewise. A percentage is null where the mean size is within the margin. Agreement between methods doesn't show that they're right.", "quantities": [{"quantity": "the reaction's enthalpy at 298 K, in kJ/mol", "methods_and_checks": ["Single points, in Gaussian bases, on PBE0-D3(BJ) structures, with shared vibrational and spin–orbit terms. CCSD(T) is in a triple-zeta basis, with MP2's correction to quadruple zeta. A member may never have been made. The check that follows covers only the members that are marked as within it. On 16 measured enthalpies of reductive elimination (of H2, CH4, SiH4 or a halogen, mostly from groups 13 and 14), ωB97M-V is off by a mean of 11 kJ/mol (3.7%), and passes the marks that were set beforehand."], "members": [{"member": "BCl2(OMe)", "ωB97M-V": 224.5, "PBE0-D3(BJ)": 231.7, "r²SCAN-D4": 230.5, "ωB97M(2)": 222.1, "CCSD(T)": 219.5}, {"member": "AlCl2(OMe)", "ωB97M-V": 211.6, "PBE0-D3(BJ)": 218.0, "r²SCAN-D4": 220.8, "ωB97M(2)": 209.4, "CCSD(T)": 212.1}, {"member": "GaCl2(OMe)", "ωB97M-V": 122.5, "PBE0-D3(BJ)": 132.3, "r²SCAN-D4": 132.6, "ωB97M(2)": 127.1, "CCSD(T)": 127.0}, {"member": "InCl2(OMe)", "ωB97M-V": 89.0, "PBE0-D3(BJ)": 98.5, "r²SCAN-D4": 100.8, "ωB97M(2)": 93.8, "CCSD(T)": 92.0}], "agreement": {"margin": 4.0, "all methods": {"on_each_member's_sign": {"agree": 4, "disagree": 0}, "on_each_pair's_order": {"agree": 6, "disagree": 0}}, "PBE0-D3(BJ) against ωB97M-V": {"on_each_member's_sign": {"agree": 4, "disagree": 0}, "on_each_pair's_order": {"agree": 6, "disagree": 0}, "mean_difference": 8.23, "mean_absolute_difference_as_percent_of_the_mean_size": 5.1, "mean_absolute_difference_in_changes_between_members_as_percent_of_their_mean_size": 2.5}, "r²SCAN-D4 against ωB97M-V": {"on_each_member's_sign": {"agree": 4, "disagree": 0}, "on_each_pair's_order": {"agree": 6, "disagree": 0}, "mean_difference": 9.28, "mean_absolute_difference_as_percent_of_the_mean_size": 5.7, "mean_absolute_difference_in_changes_between_members_as_percent_of_their_mean_size": 3.7}, "ωB97M(2) against ωB97M-V": {"on_each_member's_sign": {"agree": 4, "disagree": 0}, "on_each_pair's_order": {"agree": 6, "disagree": 0}, "mean_difference": 1.2, "mean_absolute_difference_as_percent_of_the_mean_size": 2.2, "mean_absolute_difference_in_changes_between_members_as_percent_of_their_mean_size": 5.7}, "CCSD(T) against ωB97M-V": {"on_each_member's_sign": {"agree": 4, "disagree": 0}, "on_each_pair's_order": {"agree": 6, "disagree": 0}, "mean_difference": 0.75, "mean_absolute_difference_as_percent_of_the_mean_size": 2.0, "mean_absolute_difference_in_changes_between_members_as_percent_of_their_mean_size": 6.3}}}, {"quantity": "the saddle point's enthalpy over the separate reactants at 298 K, in kJ/mol", "methods_and_checks": ["Single points, in Gaussian bases, on PBE0-D3(BJ) structures, with shared vibrational and spin–orbit terms. CCSD(T) is in a triple-zeta basis, with MP2's correction to quadruple zeta. A member may never have been made. The check that follows covers only the members that are marked as within it. A check on 9 measured activation energies (of β-hydride elimination from alkyls of B, Al and Ga, and of the decay of SiH4, Si2H6 and GeH4) missed its marks, as only 5 gave a saddle in PBE0. With ωB97M-V added for such saddles, 9 of the same cases give one, and ωB97M-V is off by a mean of 10 kJ/mol (6.3%), and most on Si2H6, whose saddle lies under its products. Its changes between like molecules are 83% off, and too few are clear for a verdict."], "members": [{"member": "BCl2(OMe)", "ωB97M-V": 277.7, "PBE0-D3(BJ)": 274.7, "r²SCAN-D4": 271.5, "ωB97M(2)": 280.1, "CCSD(T)": 281.9}, {"member": "AlCl2(OMe)", "note": "In enthalpy the saddle lies below the separate products, so parting those takes more than this barrier.", "ωB97M-V": 180.5, "PBE0-D3(BJ)": 179.8, "r²SCAN-D4": 173.8, "ωB97M(2)": 182.2, "CCSD(T)": 185.1}, {"member": "GaCl2(OMe)", "ωB97M-V": 159.3, "PBE0-D3(BJ)": 157.3, "r²SCAN-D4": 149.2, "ωB97M(2)": 163.7, "CCSD(T)": 163.5}, {"member": "InCl2(OMe)", "ωB97M-V": 135.3, "PBE0-D3(BJ)": 134.0, "r²SCAN-D4": 126.7, "ωB97M(2)": 139.4, "CCSD(T)": 140.0}], "agreement": {"margin": 4.0, "all methods": {"on_each_member's_sign": {"agree": 4, "disagree": 0}, "on_each_pair's_order": {"agree": 6, "disagree": 0}}, "PBE0-D3(BJ) against ωB97M-V": {"on_each_member's_sign": {"agree": 4, "disagree": 0}, "on_each_pair's_order": {"agree": 6, "disagree": 0}, "mean_difference": -1.75, "mean_absolute_difference_as_percent_of_the_mean_size": 0.9, "mean_absolute_difference_in_changes_between_members_as_percent_of_their_mean_size": 1.7}, "r²SCAN-D4 against ωB97M-V": {"on_each_member's_sign": {"agree": 4, "disagree": 0}, "on_each_pair's_order": {"agree": 6, "disagree": 0}, "mean_difference": -7.9, "mean_absolute_difference_as_percent_of_the_mean_size": 4.2, "mean_absolute_difference_in_changes_between_members_as_percent_of_their_mean_size": 3.0}, "ωB97M(2) against ωB97M-V": {"on_each_member's_sign": {"agree": 4, "disagree": 0}, "on_each_pair's_order": {"agree": 6, "disagree": 0}, "mean_difference": 3.15, "mean_absolute_difference_as_percent_of_the_mean_size": 1.7, "mean_absolute_difference_in_changes_between_members_as_percent_of_their_mean_size": 2.2}, "CCSD(T) against ωB97M-V": {"on_each_member's_sign": {"agree": 4, "disagree": 0}, "on_each_pair's_order": {"agree": 6, "disagree": 0}, "mean_difference": 4.42, "mean_absolute_difference_as_percent_of_the_mean_size": 2.4, "mean_absolute_difference_in_changes_between_members_as_percent_of_their_mean_size": 0.4}}}]}